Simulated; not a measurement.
{"formula": "Zn2SnSe4", "space_group": "I-4", "property": "point defect", "of": {"defect": "Sb on Sn's site"}, "method": {"name": "DD-RSH-CAM supercell at one k-point, with the atoms held where r²SCAN+rVV10 left them after a search in PBEsol, and corrected for its size", "program": "VASP 6.6.1, with our DFT code for the band gap and the permittivities, and pydefect 0.10.1 for the correction", "known_error": "Seventeen donors' levels were 0.19 eV from measured ones on average, but the six deeper than 0.1 eV were 0.4 off and the worst 1.7."}, "notes": ["Charges from +1 to −3 were calculated, in a supercell of 56 atoms whose images lie 11.2 Å apart. There, at one mean-value k-point, away from Γ, VASP relaxed 19 defect structures with PBEsol, and then, with r²SCAN+rVV10, the best at each charge that the defect held. A relaxation stops, often at its first step in the second functional, once it is predicted to gain under 4 meV more in the first or 8 meV in the second, and that gain is counted. One that runs out of steps may have up to 50 meV left. The size correction (after Kumagai and Oba) uses a static permittivity of 10.3 to 10.5 by axis.", "VASP then ran DD-RSH-CAM on four of the defect's structures and on the perfect cell, with the atoms held. Those are the states that were stable in r²SCAN or might become so, and the hybrid hasn't tested any other charge. The valence-band top is the perfect cell's highest level, moved by r²SCAN's step from its k-point to the true top, and the gap of 2.1 eV is DD-RSH-CAM's by our DFT code. These values leave out spin–orbit coupling, which narrows the ground state's gap by 0.11 eV. DD-RSH-CAM's share of exact exchange falls from 100% at short range to 14% at long range, which is the inverse of the crystal's electronic permittivity, and is half way between at 0.4 Å.", "Only the nearest neighbours are listed, so longer bonds may be left out.", "The remaining notes are on the crystal's structure and ground state.", "The gap in r²SCAN+rVV10 is typically 20 to 30% too narrow, by our tests.", "With spin–orbit coupling a gap in r²SCAN+rVV10 is usually too narrow, so it needn't be nearer the real one than the gap without."], "caution": "Some of these results are doubtful; see the notes after them.", "values": {"host_band_gap_eV": 2.14, "stable_charges": [1, 0, -1], "transition_levels": [{"charges": "+1/0", "above_valence_band_eV": 1.53, "below_conduction_band_eV": 0.61}, {"charges": "0/-1", "above_valence_band_eV": 1.89, "below_conduction_band_eV": 0.25}]}, "structure": {"cell": {"a": 5.586, "c": 11.244}, "sites": [["Zn", "2a", 0, 0, 0], ["Zn", "2c", 0, 0.5, 0.25], ["Sn", "2b", 0, 0, 0.5], ["Se", "8g", 0.2277, 0.2586, 0.8634]], "relaxed_in": "r²SCAN+rVV10", "starting_structure": "a calculated one from the Alexandria database"}, "ground_state": {"method": "r²SCAN+rVV10", "program": "our DFT code", "energy_above_hull_meV_per_atom": 27, "magnetic_order": "none"}, "notes_on_the_results": {"notes": ["As the Fermi level rises through the gap, the defect's charge goes from +1 to 0, then −1. (+1/0) lies 1.53 eV above the valence-band top and 0.61 eV below the conduction-band bottom. (0/−1) lies 1.89 eV above the valence-band top and 0.25 eV below the conduction-band bottom.", "Counting from the valence-band top, the study from r²SCAN+rVV10's energies, in HSE06's gap of 1.8 eV, has (+1/0) at 1.01 eV; (0/−1) at 1.41 eV. That puts (+1/0) 0.76 eV and (0/−1) 0.36 eV below HSE06's conduction-band bottom.", "At a charge of +1, it has 4 Se at 2.54 Å, where Sn had 4 Se at 2.55 Å. At a charge of 0, with one unpaired electron and 87% of the atoms' spin on four Se and one Sb, it has 4 Se at 2.61 to 2.64 Å, where Sn had 4 Se at 2.55 Å. At a charge of −1, it has 4 Se at 2.67 to 2.75 Å, where Sn had 4 Se at 2.55 Å, and lies 0.4 Å off the site.", "Another form of this crystal is 2 meV per atom lower, so this one may be unstable to a distortion that this supercell can't hold."]}, "run_times": {"this_property": ["Our DFT code, r²SCAN DFPT permittivity and Born charges with their ground state (7 atoms, 128 k-points, further k-points of its own for the field's response): 29 s on 16 vCPUs (AMD EPYC).", "Our DFT code, RPA@r²SCAN dielectric matrix at one q-point with its ground state (7 atoms, 4 k-points, 732 empty bands, 150 eV screening cutoff): 14 s on 16 vCPUs (AMD EPYC).", "Our DFT code, DD-RSH-CAM single point (7 atoms, 5×5×5 k-mesh): 64 s on 16 vCPUs (AMD EPYC).", "Our DFT code, DD-RSH-CAM's screened stand-in single point with band energies (7 atoms, 5×5×5 k-mesh, bands at 2 k-points): 1.9 min on 16 vCPUs (AMD EPYC).", "Our DFT code, r²SCAN single point, 2 runs (7 atoms): 6 s (4×4×4 k-mesh) and 11 s (245 k-points) on 4 vCPUs (AMD EPYC).", "Our DFT code, r²SCAN single point with band energies, 3 runs (7 atoms): from 7 s (4×4×4 k-mesh, bands at 3 k-points) to 11 s (4×4×4 k-mesh, bands at 49 k-points) on 4 vCPUs (AMD EPYC), summing to 26 s.", "Our DFT code, HSE06 single point with band energies (7 atoms, 5×5×5 k-mesh, bands at 2 k-points): 86 s on 16 vCPUs (AMD EPYC).", "Our DFT code, r²SCAN DFPT Γ-point phonons, permittivity and Born charges with their ground state (7 atoms, 128 k-points, further k-points of its own for the field's response): 49 s on 16 vCPUs (AMD EPYC).", "pydefect, finite-size charge corrections, 23 runs: 2 to 3 s each on 4 vCPUs (AMD EPYC), summing to 48 s.", "Its runs, timed or not, include those on the perfect crystal, and the semilocal search for the defect's structures."]}}